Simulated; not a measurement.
{"series": "Li through monolayer h-BN with no defect, under biaxial tension", "what_changes": "the strain", "about": "These values are gathered from the members' own records, and the series may have further members that aren't given here. A pair of members is compared in the methods that have both. The methods disagree on it if two put it in opposite orders, each by more than any stated margin, and it's otherwise too close to tell if one is within that margin. Signs are counted likewise. A percentage is null where the mean size is within the margin. Agreement between methods doesn't show that they're right.", "quantities": [{"quantity": "the barrier for one neutral atom to pass through, from where it lands on the upper face (0 where it falls into the opening; a low one can hide a deep trap, as it leaves out the energy to get away), in eV", "methods_and_checks": ["Plane-wave PAW DFT in our DFT code, on a neutral, free-standing sheet. r²SCAN+rVV10 (in TaS₂ and NbS₂, rev-vdW-DF2) relaxed the minima and paths, which the learned potential PET-MAD-S 1.6 proposed, and the other functionals are single points at its structures. The barriers are unchecked, as we found no measured one for a metal's passage through a known opening. Against related measurements, mostly on supported sheets or bulk crystals, r²SCAN+rVV10 missed two of our marks. Taking a top under the free atom's energy plus 0.3 eV as passable, it gave 4 of 5 reported outcomes (3 of them inferred with DFT's help), but not the only one that was blocked, Au at bilayer silica. For K on graphene it gave a binding 46% (0.46 eV) stronger, and a height just over 7% lower, than those on graphite, against marks of 25% and 7%. It met our marks on 6 bond lengths in graphene's holes (1.2% off on average; 4 are EXAFS fits of N-doped carbon powders) and on adatoms' sites and magnetism (5 of 6 right, but not Co's site). The search can miss a lower path or minimum. A second one, with other random starts and twice the effort, moved 5 of 58 random cases' barriers by over 0.1 eV: one down by 0.4 eV (53%), and four up by 8 to 14%. Another learned potential led DFT to a barrier over 0.1 eV lower in 2 of 27 (by 4 to 5%), and to such a deeper minimum in 1 of 28 (by 7% of its binding). Cells about twice as large moved 10 barriers by 0.05 eV on average (1.5% of their mean, but 45% of the smallest), and their binding energies by up to 7%, though the cases that depend most on the k-mesh weren't among them. In 4 cases VASP, on the same structures, differed by up to 0.02 eV in the barrier (at most 8%) and up to 0.13 eV in the binding energy (29% of that one)."], "members": [{"member": "0%", "r²SCAN+rVV10": 6.7, "HSE06+rVV10": 6.85, "rev-vdW-DF2": 6.71, "RPBE": 6.64}, {"member": "2%", "r²SCAN+rVV10": 5.98, "HSE06+rVV10": 6.05, "rev-vdW-DF2": 6.12, "RPBE": 6.22}, {"member": "4%", "r²SCAN+rVV10": 5.05, "HSE06+rVV10": 5.13, "rev-vdW-DF2": 5.23, "RPBE": 5.34}, {"member": "6%", "r²SCAN+rVV10": 3.89, "HSE06+rVV10": 3.96, "rev-vdW-DF2": 4.18, "RPBE": 4.32}], "agreement": {"margin": 0.1, "all methods": {"on_each_member's_sign": {"agree": 4, "disagree": 0}, "on_each_pair's_order": {"agree": 6, "disagree": 0}}, "HSE06+rVV10 against r²SCAN+rVV10": {"on_each_member's_sign": {"agree": 4, "disagree": 0}, "on_each_pair's_order": {"agree": 6, "disagree": 0}, "mean_difference": 0.0925, "mean_absolute_difference_as_percent_of_the_mean_size": 1.7, "mean_absolute_difference_in_changes_between_members_as_percent_of_their_mean_size": 2.7}, "rev-vdW-DF2 against r²SCAN+rVV10": {"on_each_member's_sign": {"agree": 4, "disagree": 0}, "on_each_pair's_order": {"agree": 6, "disagree": 0}, "mean_difference": 0.155, "mean_absolute_difference_as_percent_of_the_mean_size": 2.9, "mean_absolute_difference_in_changes_between_members_as_percent_of_their_mean_size": 9.4}, "RPBE against r²SCAN+rVV10": {"on_each_member's_sign": {"agree": 4, "disagree": 0}, "on_each_pair's_order": {"agree": 6, "disagree": 0}, "mean_difference": 0.225, "mean_absolute_difference_as_percent_of_the_mean_size": 4.7, "mean_absolute_difference_in_changes_between_members_as_percent_of_their_mean_size": 16.2}}}, {"quantity": "the atom's binding energy in the deepest minimum that was found at the opening with the sheet's atoms in their places, from the free atom (positive where it binds), in eV", "methods_and_checks": ["Plane-wave PAW DFT in our DFT code, on a neutral, free-standing sheet. r²SCAN+rVV10 (in TaS₂ and NbS₂, rev-vdW-DF2) relaxed the minima and paths, which the learned potential PET-MAD-S 1.6 proposed, and the other functionals are single points at its structures. The barriers are unchecked, as we found no measured one for a metal's passage through a known opening. Against related measurements, mostly on supported sheets or bulk crystals, r²SCAN+rVV10 missed two of our marks. Taking a top under the free atom's energy plus 0.3 eV as passable, it gave 4 of 5 reported outcomes (3 of them inferred with DFT's help), but not the only one that was blocked, Au at bilayer silica. For K on graphene it gave a binding 46% (0.46 eV) stronger, and a height just over 7% lower, than those on graphite, against marks of 25% and 7%. It met our marks on 6 bond lengths in graphene's holes (1.2% off on average; 4 are EXAFS fits of N-doped carbon powders) and on adatoms' sites and magnetism (5 of 6 right, but not Co's site). The search can miss a lower path or minimum. A second one, with other random starts and twice the effort, moved 5 of 58 random cases' barriers by over 0.1 eV: one down by 0.4 eV (53%), and four up by 8 to 14%. Another learned potential led DFT to a barrier over 0.1 eV lower in 2 of 27 (by 4 to 5%), and to such a deeper minimum in 1 of 28 (by 7% of its binding). Cells about twice as large moved 10 barriers by 0.05 eV on average (1.5% of their mean, but 45% of the smallest), and their binding energies by up to 7%, though the cases that depend most on the k-mesh weren't among them. In 4 cases VASP, on the same structures, differed by up to 0.02 eV in the barrier (at most 8%) and up to 0.13 eV in the binding energy (29% of that one)."], "members": [{"member": "0%", "r²SCAN+rVV10": 0.14, "HSE06+rVV10": 0.14, "rev-vdW-DF2": 0.18, "RPBE": -0.06}, {"member": "2%", "r²SCAN+rVV10": 0.15, "HSE06+rVV10": 0.14, "rev-vdW-DF2": 0.18, "RPBE": -0.06}, {"member": "4%", "r²SCAN+rVV10": 0.16, "HSE06+rVV10": 0.15, "rev-vdW-DF2": 0.18, "RPBE": -0.05}, {"member": "6%", "r²SCAN+rVV10": 0.17, "HSE06+rVV10": 0.16, "rev-vdW-DF2": 0.2, "RPBE": -0.04}], "agreement": {"margin": 0.1, "all methods": {"on_each_member's_sign": {"agree": 0, "disagree": 0, "too_close_to_tell": 4}, "on_each_pair's_order": {"agree": 0, "disagree": 0, "too_close_to_tell": 6}}, "HSE06+rVV10 against r²SCAN+rVV10": {"on_each_member's_sign": {"agree": 4, "disagree": 0}, "on_each_pair's_order": {"agree": 0, "disagree": 0, "too_close_to_tell": 6}, "mean_difference": -0.0075, "mean_absolute_difference_as_percent_of_the_mean_size": 4.8, "mean_absolute_difference_in_changes_between_members_as_percent_of_their_mean_size": null}, "rev-vdW-DF2 against r²SCAN+rVV10": {"on_each_member's_sign": {"agree": 4, "disagree": 0}, "on_each_pair's_order": {"agree": 0, "disagree": 0, "too_close_to_tell": 6}, "mean_difference": 0.03, "mean_absolute_difference_as_percent_of_the_mean_size": 19.4, "mean_absolute_difference_in_changes_between_members_as_percent_of_their_mean_size": null}, "RPBE against r²SCAN+rVV10": {"on_each_member's_sign": {"agree": 0, "disagree": 0, "too_close_to_tell": 4}, "on_each_pair's_order": {"agree": 0, "disagree": 0, "too_close_to_tell": 6}, "mean_difference": -0.208, "mean_absolute_difference_as_percent_of_the_mean_size": 133.9, "mean_absolute_difference_in_changes_between_members_as_percent_of_their_mean_size": null}}}]}